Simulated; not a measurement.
{"material": "amorphous SiO₂/largely crystalline HfO₂ with an oxide layer of 50% Po and 50% Ta", "family": "dipole layers between amorphous silica and largely crystalline hafnia", "design": {"dopant": "Po", "codopant": "Ta", "share": 50}, "added_cations_1e14_per_cm2": {"Po": 3.63, "Ta": 3.63}, "method": "Learned potentials made this structure. NEP89 quenched the two films, and PET-MAD relaxed them, and then, with every mass set to 25 u, melted the middle of the stack at 5000 K, held it at 3200 K for 4.5 ps, cooled it to 1400 K in 9 ps and then to 100 K, and relaxed it. r²SCAN at 500 eV (PAW, Γ point, dipole correction) then relaxed it for up to 12 steps, towards 0.12 eV/Å. Atoms tagged 0 stayed where the potentials put them, and those tagged 2 moved as one body. The undoped stacks' and crystalline oxides' values were calculated beforehand in the DFT code, with the same PAW files. A threshold shift is the vacuum step of a blank, which is the same stack with a layer of HfO₂, less this stack's.", "check_against_measurements": "This method missed its check: for six elements, differences between mean shifts were 0.32 V off, where 0.25 was allowed and predicting no change gives 0.44. That supports a large change's direction, and not its size. The other quantities are unchecked. No measured shift was compared for Po.", "limits": "There is no silicon channel, gate metal or fixed charge, and the layer was put at the interface by hand. The potentials have no explicit long-range electrostatics. PET-MAD's energies favour large dipoles more than r²SCAN's do, so it probably exaggerates differences between layers. The slab's free faces can set its gap. The melt's height is fixed by an assumed volume for each oxide, which the added thickness mostly repeats.", "note": "This is one small glass. Its step scatters from glass to glass by 0.6 to 1.2 V, depending on the layer, so only the mean of many is a prediction. A state's shares are as the DFT code divides it among the atoms, and another division would give other shares.", "zero_of_the_shifts": "The blank only adds HfO₂ to HfO₂, which should shift nothing, yet its vacuum step lies 0.26 ± 0.05 V from that of the stack with no layer, for an unknown cause. So the zero of these shifts is unsure by about that much, and those from the blank were mostly more negative than the measured ones.", "threshold_shift_of_all_cells_V": {"mean": -0.796, "standard_error": 0.076, "cells": 125, "mean_from_the_stack_with_no_layer": -0.512}, "r2SCAN": {"vacuum_step_hafnia_less_silica_eV": -0.393, "slab_gap_eV": 2.856, "highest_filled_state_shares": {"O": 0.95, "Si": 0.0, "Hf": 0.04, "Ta": 0.0, "Po": 0.0}, "lowest_empty_state_shares": {"O": 0.46, "Si": 0.04, "Hf": 0.01, "Ta": 0.0, "Po": 0.49}, "threshold_shift_V": -1.199, "largest_force_left_eV_per_angstrom": 0.361, "dopants": {"Po": {"effective_coordination_number": 3.81, "oxygen_bond_angstrom": 2.088, "share_of_its_oxygens_on_Si": 0.62, "share_of_its_oxygens_on_Hf": 0.56}, "Ta": {"effective_coordination_number": 5.29, "oxygen_bond_angstrom": 1.956, "share_of_its_oxygens_on_Si": 0.19, "share_of_its_oxygens_on_Hf": 0.76}}, "Si_O_Si_bridges": 40, "oxygens_on_one_Si": 17, "O_O_bonds": 0}, "structure_from_the_learned_potentials": {"cell_angstrom": [10.5, 10.5, 29.0], "elements": "O O O Si O Si O Si O O O Si Si O Si O Si O O Si O O O Si Si O O O Si Si O Si O Si O Si O Si O Si O O Si O Si O O O O Si O O O O O O O O O O Si O Si O Si O O O O O Si O O O O O Hf O Hf Hf Hf Hf O O O O Hf O O Hf O O Hf O O Hf O O Hf O O O Hf O O O O Hf O Hf Hf O O O Hf O Hf O Hf O Hf O O Hf O O O O O O O O O O Hf Hf O Hf O Hf O O Hf O Ta O O Ta Po O O O O Ta O O Po O O O O O O O O O Po O Ta Po", "tags": "00010110010111000001011011011100011010101001101101001010110000110101000111112111221121212222221222112111212122122211121211122221211211212212211211111111111111111111111111", "positions_angstrom": [[5.747, 2.725, 7.483], [1.735, 3.892, 5.514], [0.318, 4.396, 7.661], [6.426, 2.892, 8.931], [6.294, 5.914, 7.343], [5.93, 5.702, 13.69], [2.137, 0.985, 13.324], [0.259, 4.372, 6.034], [9.318, 0.576, 5.253], [9.833, 3.786, 15.706], [5.131, 6.697, 5.247], [0.25, 7.816, 11.598], [0.76, 4.888, 9.139], [8.657, 2.768, 11.459], [8.843, 1.992, 5.913], [10.344, 5.91, 5.63], [7.461, 5.685, 8.445], [9.013, 8.357, 5.893], [1.593, 8.544, 7.617], [7.724, 6.743, 11.451], [6.5, 4.325, 5.292], [5.428, 8.975, 10.013], [7.922, 0.231, 11.45], [5.953, 2.95, 5.894], [1.45, 8.001, 9.103], [4.348, 5.508, 13.279], [3.918, 0.04, 8.48], [10.238, 4.513, 10.377], [2.102, 2.661, 12.887], [4.266, 8.947, 8.918], [9.634, 3.344, 5.423], [9.035, 6.769, 6.095], [1.346, 0.962, 8.285], [4.864, 2.251, 11.453], [5.255, 3.054, 10.062], [6.416, 5.857, 5.714], [0.388, 8.631, 10.163], [2.049, 9.017, 6.134], [7.032, 8.1, 11.904], [10.226, 0.905, 8.316], [7.404, 6.396, 9.898], [4.352, 7.884, 7.586], [3.193, 3.701, 6.243], [0.977, 6.475, 8.976], [9.93, 5.077, 14.66], [0.735, 9.336, 5.277], [2.948, 8.281, 9.715], [5.882, 2.752, 12.578], [9.304, 1.963, 7.482], [10.001, 3.666, 11.773], [8.743, 6.346, 7.667], [9.842, 10.011, 7.589], [9.613, 4.5, 13.126], [4.4, 3.028, 5.33], [9.342, 7.013, 11.688], [3.531, 5.275, 6.724], [6.297, 4.474, 14.73], [6.971, 5.63, 12.397], [7.236, 1.981, 5.578], [2.794, 10.474, 6.242], [9.833, 9.723, 5.989], [7.792, 6.409, 5.139], [8.439, 1.449, 10.539], [6.141, 7.019, 14.57], [3.943, 6.858, 6.35], [9.832, 1.034, 9.861], [7.516, 4.09, 8.762], [3.357, 2.728, 11.78], [2.828, 7.73, 5.536], [3.059, 2.506, 7.365], [2.815, 0.906, 7.594], [6.382, 10.134, 13.613], [2.279, 0.277, 19.611], [5.736, 5.466, 20.184], [9.638, 2.235, 17.86], [8.432, 8.956, 15.648], [0.42, 5.676, 23.43], [6.142, 1.724, 15.406], [2.64, 5.136, 14.696], [0.409, 1.538, 19.519], [2.171, 8.341, 22.326], [7.419, 5.677, 23.43], [0.4, 4.786, 18.428], [5.664, 2.871, 20.288], [7.421, 6.93, 21.847], [7.787, 7.799, 17.998], [9.169, 8.34, 22.328], [7.154, 2.876, 18.321], [7.418, 4.206, 22.042], [5.667, 3.09, 22.332], [0.419, 9.456, 22.043], [9.168, 4.529, 23.858], [7.421, 0.425, 23.436], [7.417, 1.679, 21.855], [0.55, 8.939, 12.763], [0.42, 0.424, 23.437], [5.674, 9.778, 23.858], [2.17, 4.527, 23.86], [3.917, 1.47, 19.81], [2.118, 2.848, 20.203], [7.422, 9.458, 22.039], [0.295, 10.462, 17.969], [7.368, 6.812, 19.732], [4.107, 2.909, 18.361], [5.664, 1.722, 23.809], [2.018, 4.558, 12.626], [2.168, 6.97, 23.798], [0.447, 6.483, 19.746], [5.669, 6.972, 23.8], [3.918, 5.677, 23.428], [8.954, 4.087, 18.522], [3.916, 4.204, 22.04], [9.167, 9.776, 23.861], [9.171, 1.72, 23.809], [7.149, 10.492, 15.869], [9.054, 8.14, 20.211], [7.51, 7.329, 16.008], [2.167, 1.717, 23.811], [9.148, 9.314, 18.518], [5.667, 4.531, 23.854], [1.952, 9.193, 18.386], [5.687, 7.988, 20.177], [4.888, 0.64, 11.386], [2.167, 3.087, 22.335], [0.419, 6.929, 21.845], [3.92, 6.93, 21.845], [2.172, 9.775, 23.856], [7.199, 5.303, 18.1], [9.172, 6.97, 23.802], [5.55, 0.407, 19.641], [2.205, 8.037, 20.174], [0.419, 1.677, 21.853], [9.067, 5.603, 19.916], [1.544, 2.375, 17.883], [9.167, 3.089, 22.334], [4.001, 6.874, 19.67], [3.916, 1.678, 21.853], [5.672, 8.341, 22.326], [3.682, 8.06, 18.007], [3.922, 0.424, 23.436], [3.924, 9.457, 22.042], [9.232, 2.907, 20.159], [7.324, 1.302, 19.613], [0.419, 4.204, 22.043], [2.375, 4.094, 18.339], [8.783, 6.037, 15.243], [5.734, 8.981, 16.24], [5.675, 4.172, 18.801], [0.128, 1.863, 16.121], [0.827, 5.85, 14.648], [2.209, 4.366, 9.671], [1.627, 6.908, 11.68], [2.393, 4.535, 16.579], [6.327, 9.832, 11.832], [0.34, 7.899, 18.299], [3.513, 9.015, 14.065], [7.23, 2.763, 14.125], [2.564, 9.693, 16.512], [7.285, 1.621, 9.423], [2.256, 3.107, 14.447], [4.234, 5.34, 18.213], [2.301, 5.553, 19.75], [7.633, 0.095, 17.85], [0.646, 2.583, 12.114], [3.477, 6.761, 15.612], [8.786, 1.201, 15.341], [3.083, 5.466, 11.23], [9.146, 0.309, 19.921], [3.907, 8.498, 15.963], [2.499, 9.729, 12.502]]}, "structure_after_r2SCAN": {"cell_angstrom": [10.5, 10.5, 29.0], "elements": "O O O Si O Si O Si O O O Si Si O Si O Si O O Si O O O Si Si O O O Si Si O Si O Si O Si O Si O Si O O Si O Si O O O O Si O O O O O O O O O O Si O Si O Si O O O O O Si O O O O O Hf O Hf Hf Hf Hf O O O O Hf O O Hf O O Hf O O Hf O O Hf O O O Hf O O O O Hf O Hf Hf O O O Hf O Hf O Hf O Hf O O Hf O O O O O O O O O O Hf Hf O Hf O Hf O O Hf O Ta O O Ta Po O O O O Ta O O Po O O O O O O O O O Po O Ta Po", "tags": "00010110010111000001011011011100011010101001101101001010110000110101000111112111221121212222221222112111212122122211121211122221211211212212211211111111111111111111111111", "positions_angstrom": [[5.747, 2.725, 7.483], [1.735, 3.892, 5.514], [0.318, 4.396, 7.661], [6.426, 2.899, 8.925], [6.294, 5.914, 7.343], [5.723, 5.797, 13.538], [2.157, 1.085, 13.224], [0.259, 4.372, 6.034], [9.318, 0.576, 5.253], [9.809, 4.015, 15.572], [5.131, 6.697, 5.247], [0.26, 7.833, 11.607], [0.779, 4.83, 9.119], [8.619, 2.674, 11.343], [8.843, 1.992, 5.913], [10.344, 5.91, 5.63], [7.461, 5.685, 8.445], [9.013, 8.357, 5.893], [1.593, 8.544, 7.617], [7.7, 6.766, 11.457], [6.5, 4.325, 5.292], [5.408, 8.952, 9.968], [7.78, 0.086, 11.267], [5.953, 2.95, 5.894], [1.449, 7.975, 9.092], [4.214, 5.663, 12.886], [3.918, 0.04, 8.48], [10.161, 4.526, 10.267], [2.024, 2.742, 12.712], [4.249, 8.948, 8.888], [9.634, 3.344, 5.423], [9.035, 6.769, 6.095], [1.346, 0.962, 8.285], [4.914, 2.292, 11.443], [5.268, 3.112, 10.047], [6.416, 5.857, 5.714], [0.339, 8.562, 10.108], [2.049, 9.017, 6.134], [6.943, 8.091, 11.908], [10.226, 0.905, 8.316], [7.397, 6.409, 9.892], [4.352, 7.884, 7.586], [3.193, 3.701, 6.243], [1.148, 6.408, 8.974], [9.772, 5.176, 14.385], [0.735, 9.336, 5.277], [2.934, 8.314, 9.708], [6.082, 2.623, 12.472], [9.304, 1.963, 7.482], [9.956, 3.577, 11.593], [8.743, 6.346, 7.667], [9.842, 10.011, 7.589], [9.602, 4.396, 12.94], [4.4, 3.028, 5.33], [9.317, 7.066, 11.709], [3.531, 5.275, 6.724], [5.821, 4.564, 14.586], [6.904, 5.648, 12.372], [7.236, 1.981, 5.578], [2.794, 10.474, 6.242], [9.833, 9.723, 5.989], [7.792, 6.409, 5.139], [8.365, 1.338, 10.474], [5.807, 7.164, 14.397], [3.943, 6.858, 6.35], [9.792, 0.937, 9.844], [7.516, 4.09, 8.762], [3.46, 2.832, 11.865], [2.828, 7.73, 5.536], [3.059, 2.506, 7.365], [2.815, 0.906, 7.594], [6.421, 10.284, 13.509], [2.615, 0.451, 18.884], [6.016, 5.617, 19.552], [9.848, 2.295, 17.384], [8.573, 8.998, 15.102], [0.711, 5.84, 22.79], [6.173, 1.836, 15.314], [2.412, 5.433, 14.3], [0.694, 1.7, 18.935], [2.462, 8.504, 21.685], [7.71, 5.841, 22.79], [0.699, 4.922, 17.906], [5.956, 3.054, 19.636], [7.712, 7.093, 21.206], [8.07, 8.01, 17.496], [9.46, 8.504, 21.688], [7.437, 3.084, 17.664], [7.709, 4.369, 21.402], [5.957, 3.253, 21.692], [0.71, 9.619, 21.402], [9.459, 4.693, 23.217], [7.712, 0.588, 22.796], [7.708, 1.842, 21.214], [0.665, 9.014, 12.672], [0.71, 0.587, 22.796], [5.965, 9.941, 23.217], [2.46, 4.691, 23.22], [4.273, 1.604, 19.17], [2.392, 3.01, 19.546], [7.713, 9.622, 21.399], [0.598, 10.612, 17.259], [7.627, 6.945, 19.141], [4.358, 3.07, 17.739], [5.955, 1.885, 23.168], [1.949, 4.569, 12.36], [2.458, 7.133, 23.158], [0.672, 6.656, 19.132], [5.96, 7.136, 23.16], [4.209, 5.84, 22.788], [9.234, 4.248, 17.789], [4.207, 4.367, 21.4], [9.458, 9.939, 23.22], [9.462, 1.883, 23.168], [7.412, 10.641, 15.386], [9.431, 8.232, 19.594], [7.487, 7.519, 15.642], [2.458, 1.881, 23.171], [9.488, 9.454, 17.941], [5.958, 4.695, 23.214], [2.266, 9.354, 17.688], [5.943, 8.146, 19.527], [4.809, 0.688, 11.268], [2.458, 3.25, 21.695], [0.71, 7.092, 21.205], [4.21, 7.093, 21.205], [2.463, 9.938, 23.215], [7.387, 5.541, 17.391], [9.463, 7.134, 23.162], [5.918, 0.611, 19.008], [2.518, 8.251, 19.502], [0.71, 1.84, 21.213], [9.3, 5.735, 19.207], [1.755, 2.552, 17.209], [9.458, 3.252, 21.694], [4.258, 7.053, 19.058], [4.207, 1.841, 21.213], [5.963, 8.504, 21.686], [3.915, 8.129, 17.287], [4.212, 0.588, 22.795], [4.215, 9.62, 21.402], [9.478, 3.06, 19.536], [7.725, 1.511, 18.993], [0.71, 4.367, 21.403], [2.654, 4.281, 17.848], [8.461, 6.034, 14.701], [5.994, 9.111, 15.888], [5.934, 4.335, 18.16], [0.384, 1.974, 15.651], [0.579, 6.087, 14.347], [2.177, 4.204, 9.619], [1.634, 6.914, 11.646], [2.615, 4.799, 16.09], [6.162, 9.799, 11.798], [0.656, 8.05, 17.646], [3.963, 9.21, 13.226], [7.165, 3.049, 14.162], [2.972, 9.941, 15.808], [7.257, 1.589, 9.324], [1.782, 3.268, 14.247], [4.445, 5.495, 17.648], [2.559, 5.735, 19.217], [7.994, 0.241, 17.334], [0.669, 2.531, 11.794], [3.132, 7.178, 14.882], [8.842, 1.449, 14.723], [3.035, 5.524, 11.006], [9.53, 0.425, 19.356], [4.193, 8.64, 15.311], [2.474, 9.975, 12.125]]}, "run_times": ["melt and quench of 2 cells with the learned potential PET-MAD, 64 runs (170 atoms): 2,126 to 9,686 s each on 4 vCPUs (AMD EPYC, Intel Xeon).", "r²SCAN relaxation, 126 runs (170 atoms): 477 to 2,727 s each on 16 vCPUs (AMD EPYC, Intel Xeon).", "HSE06 single point, 4 runs (170 atoms): 732 to 1,342 s each on 16 vCPUs (AMD EPYC, Intel Xeon)."]}